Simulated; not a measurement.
{"formula": "KSrNpBr6", "space_group": "P-31c", "property": "relaxed structure and formation energy", "method": {"name": "r²SCAN+rVV10", "program": "dft", "known_error": "On compounds of Pa to Cm in our tests, with or without rVV10, it missed over 50 measured formation enthalpies by 0.07 to 0.08 eV per atom and 147 volumes by 2.2% on average."}, "notes": ["A learned potential took the relaxation's first steps, and DFT finished it. No distortion of lower symmetry was looked for, except any that an order of spins or orbitals brings, so the crystal may be unstable against one.", "The values with spin–orbit coupling rest on a further run, with no atom moved and the spins started along c. All the others leave it out. With Pa to Cm we haven't tested the coupling's effect on the formation energy against measurement, and it can differ much between functionals and between programs.", "The hull is built from a list of measured and predicted phases of these elements, in the same method. Most of those were relaxed by a learned potential and then loosely by DFT, which in a few left the potential's cell as it was.", "In our tests the cohesive energies of Th to Cm missed by up to 1 eV per atom.", "Our list of phases has no other structure of this formula, so none was compared.", "A partly filled 5f shell has several states in r²SCAN, and a calculation can end in one that is up to 0.1 eV per atom above the lowest, with another gap and another ranking of the magnetic orders.", "The moments on neptunium are the spins alone, without the orbital moment, which opposes the spin and is usually as large or larger. The real moments on neptunium, and their order, may be quite different, or they may vanish.", "Neptunium has no stable isotope, so this crystal is radioactive.", "Its gap is called direct or indirect in the zone of the magnetic cell, which is twice as large as the crystal's primitive cell and folds its bands. r²SCAN puts the filled 5f levels of neptunium too high and the empty ones too low, so the real gap may be much wider than r²SCAN's, as it was by 1.5 to 2 eV in our tests of three dioxides.", "r²SCAN+rVV10 can choose the wrong magnetic order, or give one to a crystal that really has none."], "caution": "Some of these results are doubtful; see the notes after them.", "structure": {"cell": {"a": 7.71, "c": 13.308}, "sites": [["K", "2b", 0, 0, 0], ["Sr", "2c", "1/3", "2/3", 0.25], ["Np", "2d", "2/3", "1/3", 0.25], ["Br", "12i", 0.0134, 0.3672, 0.6268]], "relaxed_in": "r²SCAN+rVV10", "before_relaxation": {"source": "a calculated one from the Alexandria database", "space_group": "P-31c", "cell": {"a": 7.79, "c": 14.109}, "sites": [["K", "2b", 0, 0, 0], ["Sr", "2c", "1/3", "2/3", 0.25], ["Np", "2d", "2/3", "1/3", 0.25], ["Br", "12i", 0.0162, 0.3702, 0.6334]]}}, "values": {"formation_energy_eV_per_atom": -2.068, "energy_above_hull_meV_per_atom": 65, "cohesive_energy_eV_per_atom": 3.92, "band_gap_eV": 1.95, "gap_is_direct": true, "least_direct_gap_eV": 1.95, "density_g_per_cm3": 4.09, "volume_Å3_per_atom": 38.07, "magnetic_order": "antiferromagnetic", "kind_of_order_is_decided_in_this_method": true, "net_moment_μB_per_formula_unit": 0.0, "formation_energy_with_spin_orbit_eV_per_atom": -2.037, "band_gap_with_spin_orbit_eV": 1.87, "dimensions_of_bonding": 3, "is_polar": false, "nearest_neighbours_Å": {"Np–Br": 2.9, "Sr–Br": 3.03, "K–Br": 3.25}, "neighbours": {"K": "6 Br at 3.25 Å [KBr₆ octahedron, angles 84 to 96°]", "Sr": "6 Br at 3.03 Å [SrBr₆ octahedron, angles 81 to 94°]", "Np": "6 Br at 2.90 Å [NpBr₆ octahedron, angles 85 to 93°]", "Br": "1 Np at 2.90 Å, 1 Sr at 3.03 Å and 1 K at 3.25 Å"}, "lowest_mixture_of_other_formulas": [{"formula": "KSr2Br5", "space_group": "P2_1/c", "share_of_atoms": 0.444, "formation_energy_eV_per_atom": -2.334, "structure_is_from": "the Materials Project"}, {"formula": "NpBr3", "space_group": "P6_3/m", "share_of_atoms": 0.333, "formation_energy_eV_per_atom": -1.952, "structure_is_from": "the Materials Project"}, {"formula": "K2NpBr5", "space_group": "Pnma", "share_of_atoms": 0.222, "formation_energy_eV_per_atom": -2.006, "structure_is_by_analogy": true}], "energy_above_that_mixture_meV_per_atom": 65}, "notes_on_the_results": {"notes": ["Through its 6 Br, Sr shares edges with 3 Np. Through its 6 Br, Np shares edges with 3 Sr. That count leaves out K.", "The formation energy is relative to bcc K, fcc Sr (ferromagnetic in r²SCAN+rVV10, unlike the real metal; the moments lower that metal by about 8 meV per Sr atom), α-Np and solid Br₂.", "In its magnetic order, a distortion strains the crystal by up to 0.5% and shifts atoms by up to 0.02 Å, which is averaged out in the structure that is given."]}, "run_times": {"relaxation_and_ground_state": ["The learned potential PET-OMat, first guess at the structure, which DFT may not use (18 atoms): 8 s on 4 vCPUs (AMD EPYC).", "r²SCAN+rVV10 single point, 3 runs (18 atoms, 18 k-points, spin-polarised): from 48 s to 2.2 min (light settings) on 4 vCPUs, summing to 4.4 min.", "r²SCAN+rVV10 single point, 5 runs (spin-polarised, light settings): from 25 s (36 atoms, 9 k-points) to 2.9 min (36 atoms, 16 k-points) on 16 vCPUs (Intel Xeon), summing to 8.3 min.", "r²SCAN+rVV10 relaxation, 3 runs (18 atoms, spin-polarised): from 51 s (75 k-points, 2 steps) to 3.5 min (18 k-points, 9 steps) on 16 vCPUs, summing to 5.3 min.", "r²SCAN+rVV10 relaxation, 2 runs (36 atoms, spin-polarised): 13 min (45 k-points, 2 steps) and 28 min (12 k-points, 10 steps) on 32 vCPUs (Intel Xeon).", "r²SCAN+rVV10 single point, with its SCF unconverged (36 atoms, 16 k-points, spin-polarised, light settings): 9.4 min on 16 vCPUs (Intel Xeon).", "r²SCAN+rVV10 relaxation, with its SCF unconverged, 2 runs (36 atoms, spin-polarised): 4.9 min (12 k-points, 1 step) and 11 min (45 k-points) on 16 vCPUs.", "r²SCAN+rVV10 single point with band energies, 3 runs (36 atoms, spin-polarised): from 8.2 min (6 k-points, bands at 12 k-points) to 28 min (45 k-points, bands at 26 k-points) on 16 vCPUs (Intel Xeon), summing to 58 min.", "r²SCAN+rVV10+SOC single point with band energies (36 atoms, 6 k-points, bands at 12 k-points): 91 min on 16 vCPUs (Intel Xeon).", "Together these used 73 vCPU-hours."]}}